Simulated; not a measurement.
{"formula": "KSrLaCl6", "space_group": "P-31c", "property": "refractive index and optical absorption", "method": {"name": "r²SCAN+rVV10 by independent particles, moved to HSE06's gap, without excitons, local fields, phonons or spin–orbit coupling", "program": "dft", "known_error": "In our tests on 54 crystals with direct gaps over 1.2 eV, it missed the refractive index measured below the gap by 3% on average, while Abbe numbers were about a quarter too high, and absorption near the edge was often only half the measured."}, "notes": ["r²SCAN+rVV10 misplaces the f levels of La, so the transitions from or to them are unreliable.", "The onsets rest on HSE06's gap, which is too narrow in such halides, and leave out excitons, which lower a real edge and so take back part of that error. In our tests on five, that gap lay from 1.5 eV under the measured edge of absorption to 0.3 above it.", "The remaining notes are on the crystal's structure and ground state.", "The gap of a halide in r²SCAN+rVV10 is typically 25 to 35% too narrow, by our tests."], "caution": "Some of these results are doubtful; see the notes after them.", "values": {"refractive_index_at_long_wavelengths": 1.61, "electronic_permittivity": 2.59, "refractive_index_at_589_nm": 1.63, "refractive_index_at_589_nm_by_polarisation": {"across c": 1.64, "along c": 1.61}, "birefringence_at_long_wavelengths": 0.029, "birefringence_at_589_nm": 0.031, "abbe_number": 48, "onset_of_direct_absorption_at_1_per_μm_eV": 6.69, "onset_above_band_gap_eV": 0.13, "onset_of_direct_absorption_at_10_per_μm_eV": 7.06, "direct_absorption_at_589_nm_per_μm": 0, "efficiency_of_an_ideal_solar_cell_0.5_μm_thick_by_direct_absorption_percent": 0.0}, "structure": {"cell": {"a": 7.485, "c": 12.389}, "sites": [["K", "2b", 0, 0, 0], ["Sr", "2c", "1/3", "2/3", 0.25], ["La", "2d", "2/3", "1/3", 0.25], ["Cl", "12i", 0.0091, 0.3635, 0.628]], "relaxed_in": "r²SCAN+rVV10", "starting_structure": "a calculated one from the Alexandria database"}, "ground_state": {"method": "r²SCAN+rVV10", "program": "dft", "energy_above_hull_meV_per_atom": 101, "magnetic_order": "none"}, "notes_on_the_results": {"notes": ["Every transition is moved up by 1.43 eV, which makes the least direct gap 6.63 eV, as in HSE06. The band gap in HSE06 is 6.56 eV, and without phonons nothing is absorbed between the two.", "The transition across r²SCAN+rVV10's least direct gap, at Γ, is forbidden or nearly so: its Kane energy 2|p|²/m is under 0.01 eV. The first transition at that point whose mean Kane energy is 1 eV or more lies 0.95 eV higher.", "Up to 14 eV, the mean ε₂, smoothed by 0.1 eV, has peaks of 3.6 at 8.0 eV and 4.3 at 10.0 eV.", "Spin–orbit coupling, which is left out, narrows the band gap by 0.07 eV, and may move the onsets by as much."]}, "run_times": {"this_property": ["HSE06 single point with band energies (18 atoms, 12 k-points, bands at 3 k-points): 46 s on 16 vCPUs (Intel Xeon).", "r²SCAN+rVV10 single point with independent-particle optics (18 atoms, 48 k-points, 209 bands, k·p interpolation between the k-points): 2.5 min on 4 vCPUs (Intel Xeon).", "r²SCAN+rVV10 single point with independent-particle optics (18 atoms, 48 k-points, 1 k-point for the optics, 90 empty bands): 86 s on 4 vCPUs (Intel Xeon).", "Together these used 28 vCPU-minutes."]}}